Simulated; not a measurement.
{"material": "NaNbO₃/La₀.₅Bi₀.₅Al₀.₅Lu₀.₅O₃ on NaNbO₃(001)", "family": "junctions of perovskite oxides", "design": {"substrate": "NaNbO3", "face": "001", "first": "NaNbO3", "second": "La0.5Bi0.5Al0.5Lu0.5O3"}, "junction": "NaNbO₃/La₀.₅Bi₀.₅Al₀.₅Lu₀.₅O₃ on NaNbO₃(001)", "structure": "perovskite", "substrate": "NaNbO₃", "face": "(001)", "method": {"program": "dft", "version": "0.2.0 for most permittivities and relaxations of superlattices", "settings": "PAW at 520 eV. Each layer is relaxed in r²SCAN as a strained bulk crystal. Its band edges are those of a dielectric-dependent hybrid, which is PBE0 with its share of exact exchange set once to the inverse of the layer's electronic permittivity in r²SCAN. r²SCAN adds the shifts from a finer k-mesh and from spin–orbit coupling. The potentials at the atoms of an r²SCAN superlattice line up the two layers, whose middles are held while the interfaces relax, and the barriers are the mean of its two interfaces'."}, "check_against_measurements": {"summary": "The barrier for holes was compared with five measured junctions (Schafranek et al., 2011; Treske et al., 2015; Baniecki et al., 2017; Kim et al., 2019; Hoffmann et al., 2026), which are too few for a verdict. Two of the five are photoemission values that their authors think 0.3 and 0.4 eV too small, and two more junctions were left out since laboratories disagree. Its mean error was 0.58 eV in a value, more than the measured values' mean size of 0.34 eV, and 0.43 eV in a change between two junctions, which beats predicting no change (0.73 eV) only through one of the five. Two barriers calculated as 1.1 eV were measured as 0.16 and 0.30 eV, and one calculated as −0.54 eV as 0.15 eV. HSE06, which hadn't been chosen beforehand, did better on the same five, with 0.37 eV in a value and 0.16 eV in a change. The barrier for electrons did worse than predicting no change, with a mean error of 1.2 eV on six junctions, whose values were derived from valence offsets and gaps, or from tunnelling fits that their authors call underestimates (Kim et al., 2017 and 2019; Cho et al., 2021). Alloys and the gaps are unchecked.", "properties": {"barrier for holes": {"bar": "missed, with too few cases, an error in a change of 0.43 eV, against a bar of 0.35 and 0.73 for predicting no change, and an error in a value of 0.58 eV, against a bar of 0.17", "least_change_taken_as_resolved": "0.75 eV"}}, "failed": {"barrier for electrons": "an error in a change of 0.83 eV, against a bar of 0.13 and 0.27 for predicting no change"}}, "warnings": "An alloy is one small ordered cell, the interfaces are undoped, and the atoms don't vibrate. Whether a layer could be grown, or would relax its strain, separate or take another structure, is untested. Each bulk layer keeps a centre of inversion, so a ferroelectric is calculated unpolarised. The superlattice's free planes can polarise. In five junctions with a titanate, barring their moves in the plane changed the r²SCAN line-up by up to 0.05 eV. Relaxed in the DFT code's r²SCAN, eleven alloys' lattice constants lay from 0.1% below to 0.8% above the interpolated ones, so an alloy's strains can be out by that much. Two B cations in equal amounts are in rock-salt order, whose gap may be far from a random alloy's. The layers share an AO plane at one interface and a BO₂ plane at the other, and the barriers are the mean of the two. Those planes leave no charge even where the cations' valences differ, so any electron gas is left out.", "definitions": "The barrier for electrons is the second layer's conduction edge less the first's, and that for holes is the first's valence edge less the second's. Of the four methods, the last is the result, and the only one that the check against measurements speaks of. The substrate only sets the lattice in the plane. Strain is positive under tension, against a lattice that in an alloy is interpolated linearly between calculated ones.", "barriers_from_the_first_layer_into_the_second_eV": {"r²SCAN": {"electrons": 1.626, "holes": -0.811}, "HSE06": {"electrons": 1.567, "holes": -0.999}, "dielectric-dependent hybrid": {"electrons": 1.594, "holes": -0.879}, "that hybrid with spin–orbit coupling": {"electrons": 0.988, "holes": -0.89}}, "calculated_alignment": "staggered (type II)", "layers": [{"material": "NaNbO₃", "is_an_ordered_model_of_an_alloy": false, "strains_along_the_cell_vectors_in_the_plane_percent": [0.0, 0.0], "principal_strains_in_the_plane_percent": [0.0, 0.0], "strain_along_the_growth_percent": 0.15, "mean_bonds_A": {"Nb–O": 1.984}, "mean_B_O_B_angles_degrees": {"in the plane": 156.2, "across the plane": 157.5}, "electronic_permittivity_r2scan": 5.57, "share_of_exact_exchange": 0.18, "orbitals_of_the_edges_r2scan": {"valence": {"O 2p": 0.995}, "conduction": {"O 2p": 0.02, "Nb 4d": 0.98}}, "gap_eV": {"r²SCAN": 2.491, "HSE06": 3.401, "dielectric-dependent hybrid": 3.551, "that hybrid with spin–orbit coupling": 3.531}, "structure_before_relaxing_A": {"symbols": ["O", "O", "O", "O", "O", "O", "O", "O", "O", "O", "O", "O", "Nb", "Nb", "Nb", "Nb", "Na", "Na", "Na", "Na"], "cell": [[5.492, 0.0, 0.0], [0.0, 5.492, 0.0], [0.0, 0.0, 7.767]], "positions": [[1.2357, 1.5103, -0.194172], [3.9817, 1.2357, 0.194172], [1.5103, 4.2563, -0.194172], [4.2563, 3.9817, 0.194172], [0.274605, 0.0, 1.94175], [2.471395, 2.746, 1.94175], [1.2357, 1.5103, 4.077672], [3.9817, 1.2357, 3.689328], [1.5103, 4.2563, 4.077672], [4.2563, 3.9817, 3.689328], [-0.274605, 0.0, 5.82525], [3.020605, 2.746, 5.82525], [0.0, 0.0, 0.0], [2.746, 2.746, 0.0], [0.0, 0.0, 3.8835], [2.746, 2.746, 3.8835], [2.746, 0.0, 1.94175], [0.0, 2.746, 1.94175], [2.746, 0.0, 5.82525], [0.0, 2.746, 5.82525]]}, "structure_after_relaxing_A": {"symbols": ["O", "O", "O", "O", "O", "O", "O", "O", "O", "O", "O", "O", "Nb", "Nb", "Nb", "Nb", "Na", "Na", "Na", "Na"], "cell": [[5.492, 0.0, 0.0], [0.0, 5.492, 0.0], [0.0, 0.0, 7.778423]], "positions": [[1.157296, 1.586219, 7.504039], [3.903296, 1.159781, 0.274384], [1.588704, 4.332219, 7.504039], [4.334704, 3.905781, 0.274384], [0.378825, 0.0788, 1.944606], [2.367175, 2.8248, 1.944606], [1.157296, 1.586219, 4.163596], [3.903296, 1.159781, 3.614827], [1.588704, 4.332219, 4.163596], [4.334704, 3.905781, 3.614827], [5.113175, -0.0788, 5.833817], [3.124825, 2.6672, 5.833817], [0.0, 0.0, 0.0], [2.746, 2.746, 0.0], [0.0, 0.0, 3.889212], [2.746, 2.746, 3.889212], [2.76363, -0.13795, 1.944606], [-0.01763, 2.60805, 1.944606], [2.72837, 0.13795, 5.833817], [0.01763, 2.88395, 5.833817]]}}, {"material": "La₀.₅Bi₀.₅Al₀.₅Lu₀.₅O₃", "is_an_ordered_model_of_an_alloy": true, "strains_along_the_cell_vectors_in_the_plane_percent": [-2.42, -2.42], "principal_strains_in_the_plane_percent": [-2.42, -2.42], "strain_along_the_growth_percent": 2.93, "mean_bonds_A": {"Al–O": 1.921, "Lu–O": 2.174}, "mean_B_O_B_angles_degrees": {"in the plane": 148.4, "across the plane": 152.8}, "electronic_permittivity_r2scan": 5.17, "share_of_exact_exchange": 0.193, "orbitals_of_the_edges_r2scan": {"valence": {"O 2p": 0.787, "Lu 4f": 0.018, "La 4f": 0.008, "Bi 6s": 0.165, "Bi 6p": 0.007}, "conduction": {"O 2s": 0.062, "O 2p": 0.152, "Al 3s": 0.006, "Al 3p": 0.01, "Lu 5d": 0.059, "La 5d": 0.043, "La 4f": 0.026, "Bi 6s": 0.006, "Bi 6p": 0.63}}, "gap_eV": {"r²SCAN": 3.306, "HSE06": 3.968, "dielectric-dependent hybrid": 4.266, "that hybrid with spin–orbit coupling": 3.629}, "structure_before_relaxing_A": {"symbols": ["O", "O", "O", "O", "O", "O", "O", "O", "O", "O", "O", "O", "Al", "Lu", "Lu", "Al", "La", "Bi", "La", "Bi"], "cell": [[5.492, 0.0, 0.0], [0.0, 5.492, 0.0], [0.0, 0.0, 8.076676]], "positions": [[1.2357, 1.5103, -0.201922], [3.9817, 1.2357, 0.201922], [1.5103, 4.2563, -0.201922], [4.2563, 3.9817, 0.201922], [0.274593, 0.0, 2.019169], [2.471407, 2.746, 2.019169], [1.2357, 1.5103, 4.24026], [3.9817, 1.2357, 3.836416], [1.5103, 4.2563, 4.24026], [4.2563, 3.9817, 3.836416], [-0.274593, 0.0, 6.057507], [3.020593, 2.746, 6.057507], [0.0, 0.0, 0.0], [2.746, 2.746, 0.0], [0.0, 0.0, 4.038338], [2.746, 2.746, 4.038338], [2.746, 0.0, 2.019169], [0.0, 2.746, 2.019169], [2.746, 0.0, 6.057507], [0.0, 2.746, 6.057507]]}, "structure_after_relaxing_A": {"symbols": ["O", "O", "O", "O", "O", "O", "O", "O", "O", "O", "O", "O", "Al", "Lu", "Lu", "Al", "La", "Bi", "La", "Bi"], "cell": [[5.492, 0.0, 0.0], [0.0, 5.492, 0.0], [0.099149, 0.053272, 8.192533]], "positions": [[1.085566, 1.615763, 7.778689], [3.938555, 1.002583, 0.308031], [1.652594, 4.542689, 7.884502], [4.505583, 3.929508, 0.413845], [0.457765, 0.145735, 1.928271], [2.240663, 2.816057, 2.161343], [1.288061, 1.737265, 4.579541], [3.765296, 1.205294, 3.789846], [1.825853, 4.339978, 4.402688], [4.303088, 3.808006, 3.612992], [5.133384, -0.092463, 6.264262], [3.350486, 2.729214, 6.03119], [-0.0, 0.0, 0.0], [2.746, 2.746, -0.0], [0.049575, 0.026636, 4.096267], [2.795575, 2.772636, 4.096267], [2.829181, -0.165138, 2.065587], [-0.030797, 2.589291, 2.012627], [2.761968, 0.21841, 6.126946], [0.129946, 2.955981, 6.179907]]}}], "superlattice": {"thicknesses_A": {"La₀.₅Bi₀.₅Al₀.₅Lu₀.₅O₃": 22.5, "NaNbO₃": 25.3}, "atoms_held": [1, 3, 6, 8, 11, 14, 17, 20, 23, 26, 29, 31, 34, 36, 39, 42, 45, 48, 51, 53, 56, 59, 63, 66, 70, 73, 76, 79, 82, 85, 89, 92, 95, 98, 102, 105, 108, 111, 115, 118], "structure_before_relaxing_A": {"symbols": ["O", "O", "O", "O", "O", "O", "O", "O", "O", "O", "O", "O", "O", "O", "O", "O", "O", "O", "O", "O", "O", "O", "O", "O", "O", "O", "O", "O", "O", "O", "O", "O", "O", "Al", "Al", "Al", "Lu", "Lu", "Lu", "Lu", "Lu", "Al", "Al", "Al", "La", "La", "La", "Bi", "Bi", "Bi", "La", "La", "Bi", "Bi", "Bi", "O", "O", "O", "O", "O", "O", "O", "O", "O", "O", "O", "O", "O", "O", "O", "O", "O", "O", "O", "O", "O", "O", "O", "O", "O", "O", "O", "O", "O", "O", "O", "O", "O", "O", "O", "O", "O", "O", "O", "Nb", "Nb", "Nb", "Nb", "Nb", "Nb", "Nb", "Nb", "Nb", "Nb", "Nb", "Nb", "Nb", "Na", "Na", "Na", "Na", "Na", "Na", "Na", "Na", "Na", "Na", "Na", "Na", "Na"], "cell": [[5.492, 0.0, 0.0], [0.0, 5.492, 0.0], [0.27266, 0.146498, 47.80934]], "positions": [[1.259077, 1.708989, 47.395496], [1.085566, 1.615763, 7.778689], [1.184715, 1.669035, 15.971222], [4.037704, 1.055855, 8.500564], [4.136853, 1.109127, 16.693097], [1.826105, 4.635915, 47.501309], [1.652594, 4.542689, 7.884502], [1.751743, 4.595961, 16.077035], [4.604732, 3.98278, 8.606378], [4.703881, 4.036052, 16.798911], [0.457765, 0.145735, 1.928271], [0.556914, 0.199007, 10.120804], [0.656063, 0.252279, 18.313337], [2.240663, 2.816057, 2.161343], [2.339812, 2.869329, 10.353876], [2.438961, 2.922601, 18.546409], [1.288061, 1.737265, 4.579541], [1.38721, 1.790537, 12.772074], [1.486359, 1.843809, 20.964607], [3.765296, 1.205294, 3.789846], [3.864445, 1.258566, 11.982379], [3.963594, 1.311838, 20.174912], [1.825853, 4.339978, 4.402688], [1.925002, 4.39325, 12.595221], [2.024151, 4.446522, 20.787754], [4.303088, 3.808006, 3.612992], [4.402237, 3.861278, 11.805525], [4.501386, 3.91455, 19.998058], [5.133384, 5.399537, 6.264262], [5.232533, 5.452809, 14.456795], [3.350486, 2.729214, 6.03119], [3.449635, 2.782486, 14.223723], [3.548784, 2.835758, 22.416256], [-0.0, 0.0, -0.0], [0.099149, 0.053272, 8.192533], [0.198298, 0.106544, 16.385066], [2.845149, 2.799272, 8.192533], [2.944298, 2.852544, 16.385066], [0.049575, 0.026636, 4.096267], [0.148724, 0.079908, 12.2888], [0.247873, 0.13318, 20.481333], [2.795575, 2.772636, 4.096267], [2.894724, 2.825908, 12.2888], [2.993873, 2.87918, 20.481333], [2.829181, 5.326862, 2.065587], [2.92833, 5.380134, 10.25812], [3.027479, 5.433406, 18.450653], [5.461203, 2.589291, 2.012627], [0.068352, 2.642563, 10.20516], [0.167501, 2.695835, 18.397693], [2.761968, 0.21841, 6.126946], [2.861117, 0.271682, 14.319479], [0.129946, 2.955981, 6.179907], [0.229095, 3.009253, 14.37244], [0.328244, 3.062525, 22.564973], [1.429956, 1.732717, 24.199687], [1.429956, 1.732717, 31.97811], [1.429956, 1.732717, 39.756533], [4.175956, 1.306279, 24.748455], [4.175956, 1.306279, 32.526878], [4.175956, 1.306279, 40.305301], [3.903296, 1.159781, 0.274384], [1.861364, 4.478717, 24.199687], [1.861364, 4.478717, 31.97811], [1.861364, 4.478717, 39.756533], [4.607364, 4.052279, 24.748455], [4.607364, 4.052279, 32.526878], [4.607364, 4.052279, 40.305301], [4.334704, 3.905781, 0.274384], [0.651485, 0.225298, 26.418677], [0.651485, 0.225298, 34.1971], [0.651485, 0.225298, 41.975523], [2.639835, 2.971298, 26.418677], [2.639835, 2.971298, 34.1971], [2.639835, 2.971298, 41.975523], [1.429956, 1.732717, 28.637667], [1.429956, 1.732717, 36.41609], [1.429956, 1.732717, 44.194513], [4.175956, 1.306279, 28.088898], [4.175956, 1.306279, 35.867321], [4.175956, 1.306279, 43.645744], [1.861364, 4.478717, 28.637667], [1.861364, 4.478717, 36.41609], [1.861364, 4.478717, 44.194513], [4.607364, 4.052279, 28.088898], [4.607364, 4.052279, 35.867321], [4.607364, 4.052279, 43.645744], [5.385835, 5.559698, 22.529465], [5.385835, 5.559698, 30.307888], [5.385835, 5.559698, 38.086311], [5.385835, 5.559698, 45.864734], [3.397485, 2.813698, 30.307888], [3.397485, 2.813698, 38.086311], [3.397485, 2.813698, 45.864734], [0.27266, 0.146498, 24.474071], [0.27266, 0.146498, 32.252494], [0.27266, 0.146498, 40.030917], [3.01866, 2.892498, 24.474071], [3.01866, 2.892498, 32.252494], [3.01866, 2.892498, 40.030917], [2.746, 2.746, -0.0], [0.27266, 0.146498, 28.363283], [0.27266, 0.146498, 36.141706], [0.27266, 0.146498, 43.920129], [3.01866, 2.892498, 28.363283], [3.01866, 2.892498, 36.141706], [3.01866, 2.892498, 43.920129], [3.03629, 5.500548, 26.418677], [3.03629, 5.500548, 34.1971], [3.03629, 5.500548, 41.975523], [0.25503, 2.754548, 26.418677], [0.25503, 2.754548, 34.1971], [0.25503, 2.754548, 41.975523], [3.00103, 0.284448, 22.529465], [3.00103, 0.284448, 30.307888], [3.00103, 0.284448, 38.086311], [3.00103, 0.284448, 45.864734], [0.29029, 3.030448, 30.307888], [0.29029, 3.030448, 38.086311], [0.29029, 3.030448, 45.864734]]}, "structure_after_relaxing_A": {"symbols": ["O", "O", "O", "O", "O", "O", "O", "O", "O", "O", "O", "O", "O", "O", "O", "O", "O", "O", "O", "O", "O", "O", "O", "O", "O", "O", "O", "O", "O", "O", "O", "O", "O", "Al", "Al", "Al", "Lu", "Lu", "Lu", "Lu", "Lu", "Al", "Al", "Al", "La", "La", "La", "Bi", "Bi", "Bi", "La", "La", "Bi", "Bi", "Bi", "O", "O", "O", "O", "O", "O", "O", "O", "O", "O", "O", "O", "O", "O", "O", "O", "O", "O", "O", "O", "O", "O", "O", "O", "O", "O", "O", "O", "O", "O", "O", "O", "O", "O", "O", "O", "O", "O", "O", "Nb", "Nb", "Nb", "Nb", "Nb", "Nb", "Nb", "Nb", "Nb", "Nb", "Nb", "Nb", "Nb", "Na", "Na", "Na", "Na", "Na", "Na", "Na", "Na", "Na", "Na", "Na", "Na", "Na"], "cell": [[5.492, 0.0, 0.0], [0.0, 5.492, 0.0], [0.27266, 0.146498, 47.80934]], "positions": [[1.666172, 1.389419, 47.725898], [1.085566, 1.615763, 7.778689], [1.180787, 1.668586, 15.974787], [4.037704, 1.055855, 8.500564], [4.148339, 1.123357, 16.723987], [1.662401, 4.207382, 47.624688], [1.652594, 4.542689, 7.884502], [1.750019, 4.601511, 16.072242], [4.604732, 3.98278, 8.606378], [4.687335, 4.048435, 16.795938], [0.37038, -0.243864, 1.918529], [0.556914, 0.199007, 10.120804], [0.669777, 0.261104, 18.323074], [2.372868, 2.794227, 2.078716], [2.339812, 2.869329, 10.353876], [2.441582, 2.949607, 18.53823], [1.290873, 1.758992, 4.540442], [1.38721, 1.790537, 12.772074], [1.567033, 1.745143, 20.855557], [3.732903, 1.186734, 3.794342], [3.864445, 1.258566, 11.982379], [4.077408, 1.389802, 20.047132], [1.81439, 4.349997, 4.341382], [1.925002, 4.39325, 12.595221], [1.906482, 4.277121, 20.925614], [4.306076, 3.813897, 3.650934], [4.402237, 3.861278, 11.805525], [4.448256, 3.943044, 20.045286], [5.136648, 5.391278, 6.247906], [5.232533, 5.452809, 14.456795], [3.347565, 2.740568, 6.025785], [3.449635, 2.782486, 14.223723], [3.419125, 2.740737, 22.565055], [0.008065, -0.032898, 0.001037], [0.099149, 0.053272, 8.192533], [0.197892, 0.099351, 16.390247], [2.845149, 2.799272, 8.192533], [2.937461, 2.860739, 16.389656], [0.032847, 0.096174, 4.090663], [0.148724, 0.079908, 12.2888], [0.230968, 0.114435, 20.512439], [2.800499, 2.779483, 4.060038], [2.894724, 2.825908, 12.2888], [3.015863, 2.836177, 20.434465], [2.793035, 5.408099, 2.009767], [2.92833, 5.380134, 10.25812], [3.027167, 5.438567, 18.45565], [5.457887, 2.965961, 1.95314], [0.068352, 2.642563, 10.20516], [0.141212, 2.642921, 18.404125], [2.745869, 0.219386, 6.102243], [2.861117, 0.271682, 14.319479], [0.119714, 2.98543, 6.171305], [0.229095, 3.009253, 14.37244], [0.648266, 3.044793, 22.335725], [1.431082, 1.72693, 24.162289], [1.429956, 1.732717, 31.97811], [1.446309, 1.735226, 39.79172], [4.172886, 1.23815, 24.861154], [4.175956, 1.306279, 32.526878], [4.169123, 1.284618, 40.314758], [4.137325, 1.267562, 0.398923], [1.840017, 4.404739, 24.10067], [1.861364, 4.478717, 31.97811], [1.905816, 4.496049, 39.785457], [4.661109, 3.995772, 24.829662], [4.607364, 4.052279, 32.526878], [4.647436, 3.997202, 40.298291], [4.19113, 4.045027, 0.382226], [0.72208, 0.231634, 26.422203], [0.651485, 0.225298, 34.1971], [0.602446, 0.189546, 42.006278], [2.633168, 2.999216, 26.422741], [2.639835, 2.971298, 34.1971], [2.670847, 2.950095, 42.003659], [1.417311, 1.768285, 28.636262], [1.429956, 1.732717, 36.41609], [1.426566, 1.69513, 44.225589], [4.190974, 1.314395, 28.072278], [4.175956, 1.306279, 35.867321], [4.138629, 1.233709, 43.716387], [1.907268, 4.518235, 28.650708], [1.861364, 4.478717, 36.41609], [1.872382, 4.434342, 44.237354], [4.64048, 4.062844, 28.078726], [4.607364, 4.052279, 35.867321], [4.636237, 3.975465, 43.749896], [5.295059, 5.552725, 22.642475], [5.393663, 5.57434, 30.30491], [5.385835, 5.559698, 38.086311], [5.433681, 5.569613, 45.962469], [3.39517, 2.82196, 30.306675], [3.397485, 2.813698, 38.086311], [3.398034, 2.761466, 45.918108], [0.370145, 0.122725, 24.487314], [0.27266, 0.146498, 32.252494], [0.163914, 0.126256, 40.119623], [3.219303, 2.819213, 24.464039], [3.01866, 2.892498, 32.252494], [2.930147, 2.919076, 39.97501], [2.693619, 2.64297, -0.060072], [0.327254, 0.02435, 28.378793], [0.27266, 0.146498, 36.141706], [0.210735, 0.211154, 44.083803], [3.009687, 2.767099, 28.333159], [3.01866, 2.892498, 36.141706], [3.009698, 2.961714, 43.88334], [3.104872, 5.38934, 26.493843], [3.03629, 5.500548, 34.1971], [2.938371, 5.590426, 41.990795], [0.309761, 2.677, 26.492932], [0.25503, 2.754548, 34.1971], [0.242834, 2.759305, 42.004819], [3.010767, 0.282235, 22.386856], [3.035607, 0.238809, 30.346182], [3.00103, 0.284448, 38.086311], [2.970461, 0.21306, 45.908693], [0.269839, 2.969957, 30.335435], [0.29029, 3.030448, 38.086311], [0.277502, 3.031069, 45.906377]]}}, "run_times": ["r²SCAN relaxation of a strained layer in the DFT code, 4 runs (20 atoms): 21 to 119 s each on 16 vCPUs (AMD EPYC, Intel Xeon).", "r²SCAN bands and permittivity of a strained layer in the DFT code, 2 runs (20 atoms): 62 to 211 s each on 16 vCPUs (AMD EPYC, Intel Xeon).", "r²SCAN, HSE06, dielectric-dependent hybrid and spin–orbit levels of a strained layer in the DFT code, 2 runs (20 atoms): 107 to 342 s each on 16 vCPUs (AMD EPYC, Intel Xeon).", "r²SCAN relaxation of the superlattice (120 atoms): 506 s on 16 vCPUs (Intel Xeon)."]}